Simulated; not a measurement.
{"formula": "C8H20Ga2O2", "space_group": "P-1", "property": "band gap", "method": {"name": "HSE06, without phonons or spin–orbit coupling, but for the values that name the coupling", "program": "dft", "known_error": "In our tests on crystals of molecules or rare-gas atoms, HSE06's gap was 2 to 4.6 eV narrower than our G₀W₀'s and 3.8 narrower than one measured band gap, though 0.3 above one edge of absorption."}, "notes": ["Coordinates of k are in the reciprocal axes of the conventional cell."], "values": {"band_gap_eV": 5.89, "gap_type": "indirect", "valence_top_at": "zone-boundary point k = (0.5, 0, 0.5)", "conduction_bottom_at": "Γ", "least_direct_gap_eV": 5.97, "least_direct_gap_at": "Γ", "band_gap_with_spin_orbit_eV": 5.89}, "structure": {"cell": {"a": 7.284, "b": 7.592, "c": 11.999, "alpha": 87.04, "beta": 81.84, "gamma": 64.19}, "sites": [["Ga", "2i", 0.1572, 0.4922, 0.0736], ["Ga", "2i", 0.306, 0.1667, 0.3946], ["H", "2i", -0.0089, 0.1455, 0.5187], ["H", "2i", 0.0205, 0.8999, 0.7087], ["H", "2i", 0.0243, 0.348, 0.5613], ["H", "2i", 0.0893, 0.1704, 0.8437], ["H", "2i", 0.0962, 0.1133, 0.0835], ["H", "2i", 0.0937, 0.6993, 0.2487], ["H", "2i", 0.1656, 0.8072, 0.1272], ["H", "2i", 0.1751, 0.7958, 0.8918], ["H", "2i", 0.1733, 0.5844, 0.5988], ["H", "2i", 0.1891, 0.1095, 0.5987], ["H", "2i", 0.2028, 0.4459, 0.7317], ["H", "2i", 0.3304, 0.8681, 0.2854], ["H", "2i", 0.3552, 0.4851, 0.4068], ["H", "2i", 0.4184, 0.1758, -0.0266], ["H", "2i", 0.467, 0.1743, 0.1145], ["H", "2i", 0.4165, 0.7253, 0.5756], ["H", "2i", 0.4867, 0.2055, 0.6206], ["H", "2i", 0.559, 0.8985, 0.2496], ["H", "2i", 0.5108, 0.3416, 0.2885], ["H", "2i", 0.4595, 0.6846, -0.0113], ["C", "2i", 0.0406, 0.7652, 0.7529], ["C", "2i", 0.0457, 0.7662, 0.8775], ["C", "2i", 0.0725, 0.7313, 0.1606], ["C", "2i", 0.1061, 0.1965, 0.531], ["C", "2i", 0.1294, 0.5829, 0.6888], ["C", "2i", 0.4224, 0.2653, 0.0406], ["C", "2i", 0.44, 0.9073, 0.3188], ["C", "2i", 0.452, 0.335, 0.377], ["O", "2i", 0.0672, 0.5851, 0.9233], ["O", "2i", 0.0934, 0.3185, 0.2766]], "relaxed_in": "r²SCAN+rVV10", "starting_structure": "a measured one from the Crystallography Open Database"}, "ground_state": {"method": "r²SCAN+rVV10", "program": "dft", "energy_above_hull_meV_per_atom": 200, "band_gap_eV": 4.94, "magnetic_order": "none"}, "notes_on_the_results": {"notes": ["Spin–orbit coupling doesn't change the gap in r²SCAN on this structure, and so is taken not to change HSE06's.", "The remaining notes are on the crystal's structure and ground state.", "Its volume ends 7% smaller than in the measured structure from which it began. The calculation leaves out thermal and zero-point expansion."]}, "run_times": {"this_property": ["HSE06 single point with band energies (64 atoms, 12 k-points, bands at 6 k-points): 58 s on 16 vCPUs (Intel Xeon).", "r²SCAN single point, 2 runs (64 atoms): 8 s (18 k-points) and 27 s (75 k-points) on 16 vCPUs.", "r²SCAN single point with band energies, 2 runs (64 atoms, 18 k-points): 15 s (bands at 29 k-points) and 18 s (bands at 89 k-points) on 16 vCPUs (AMD EPYC).", "r²SCAN+SOC single point with band energies (64 atoms, 18 k-points, with a search for the band edges over many further k-points): 18 s on 16 vCPUs (AMD EPYC).", "Together these used 38 vCPU-minutes.", "Of these, the runs added for a study of the band edges with spin–orbit coupling (methods run: r²SCAN, r²SCAN+SOC) used 23 vCPU-minutes.", "A calculation may also rest on runs that weren't added for it."]}}